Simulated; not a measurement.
{"formula": "HfI4", "space_group": "C2/c", "property": "point defect", "of": {"defect": "interstitial Hf"}, "method": {"name": "HSE06 supercell at one k-point, with the atoms held where r²SCAN+rVV10 left them after a search in PBEsol, and corrected for its size", "program": "VASP 6.6.1, with our DFT code for the band gap and the permittivities, and pydefect 0.10.1 for the correction"}, "notes": ["Charges from +4 to −2 were calculated, in a supercell of 60 atoms whose images lie 11.8 Å apart. There, at one mean-value k-point, away from Γ, VASP relaxed 25 defect structures with PBEsol, and then, with r²SCAN+rVV10, the best at each charge that the defect held. A relaxation stops, often at its first step in the second functional, once it is predicted to gain under 4 meV more in the first or 8 meV in the second, and that gain is counted. One that runs out of steps may have up to 50 meV left. The size correction (after Kumagai and Oba) uses a static permittivity of 5.5 to 9.0 by axis.", "Where Hf has a partly filled d or f shell, its levels are less sure, since its structures and spins come from semilocal functionals, and a hybrid too can misplace such a shell.", "Each charge's spin was chosen at a k-point that splits degenerate levels, and in PBEsol unless another came close there, so a higher one may be the true one. Only its likeliest places were calculated, so a lower one may have been missed. Only the nearest neighbours are listed, so longer bonds may be left out.", "The remaining notes are on the crystal's structure and ground state.", "The gap of a halide in r²SCAN+rVV10 is typically 25 to 35% too narrow, by our tests.", "With spin–orbit coupling a gap in r²SCAN+rVV10 is usually too narrow, so it needn't be nearer the real one than the gap without."], "caution": "Some of these results are doubtful; see the notes after them.", "values": {"host_band_gap_eV": 2.86, "stable_charges": [4, 3, 2, 1, 0, -1], "transition_levels": [{"charges": "+4/+3", "above_valence_band_eV": 0.39, "below_conduction_band_eV": 2.48}, {"charges": "+3/+2", "above_valence_band_eV": 0.87, "below_conduction_band_eV": 1.99}, {"charges": "+2/+1", "above_valence_band_eV": 1.56, "below_conduction_band_eV": 1.31}, {"charges": "+1/0", "above_valence_band_eV": 2.11, "below_conduction_band_eV": 0.75}, {"charges": "0/-1", "above_valence_band_eV": 2.54, "below_conduction_band_eV": 0.32}]}, "structure": {"cell": {"a": 11.801, "b": 11.813, "c": 12.918, "beta": 116.36}, "sites": [["Hf", "8f", 0.0772, 0.1385, 0.1248], ["I", "8f", 0.0535, 0.3658, 0.115], ["I", "8f", 0.0633, 0.1161, 0.6201], ["I", "8f", 0.1742, 0.1172, 0.37], ["I", "8f", 0.1898, 0.3759, 0.8645]], "relaxed_in": "r²SCAN+rVV10", "starting_structure": "a measured one from the Crystallography Open Database"}, "ground_state": {"method": "r²SCAN+rVV10", "program": "our DFT code", "energy_above_hull_meV_per_atom": 0, "magnetic_order": "none"}, "notes_on_the_results": {"notes": ["VASP then ran HSE06 on seven of the defect's structures and on the perfect cell, with the atoms held. Those are the states that were stable in r²SCAN or might become so, with any other spin that lay lowest in PBEsol but that neither of the two could hold, and the hybrid hasn't tested any other charge. The valence-band top is the perfect cell's highest level, moved by r²SCAN's step from its k-point to the true top, and the gap of 2.9 eV is HSE06's by our DFT code. These values leave out spin–orbit coupling, which narrows the ground state's gap by 0.28 eV.", "As the Fermi level rises through the gap, the defect's charge goes from +4 to +3, then +2, then +1, then 0, then −1. (+4/+3) lies 0.39 eV above the valence-band top and 2.48 eV below the conduction-band bottom. (+3/+2) lies 0.87 eV above the valence-band top and 1.99 eV below the conduction-band bottom. (+2/+1) lies 1.56 eV above the valence-band top and 1.31 eV below the conduction-band bottom. (+1/0) lies 2.11 eV above the valence-band top and 0.75 eV below the conduction-band bottom. (0/−1) lies 2.54 eV above the valence-band top and 0.32 eV below the conduction-band bottom.", "Counting from the valence-band top, the study from r²SCAN+rVV10's energies, in the same gap, has (+4/+3) at 0.44 eV; (+3/+2) at 0.93 eV; (+2/+1) at 1.51 eV; (+1/0) at 2.09 eV; (0/−1) at 2.49 eV.", "At a charge of +4, it has 6 I at 2.79 to 2.95 Å. At a charge of +3, with one unpaired electron and 93% of the atoms' spin on two Hf, it has 6 I at 2.78 to 3.09 Å. At a charge of +2, it has 6 I at 2.76 to 3.30 Å and 1 Hf at 3.25 Å. At a charge of +1, with one unpaired electron and 91% of the atoms' spin on two Hf, it has 6 I at 2.78 to 3.27 Å and 1 Hf at 3.21 Å. At a charge of 0, it has 6 I at 2.78 to 3.32 Å and 2 Hf at 3.09 to 3.29 Å.", "In r²SCAN another spin lay about as low at a charge of +2 and 0. The hybrid may not have been run with that spin, so such a charge may be more stable than it seems here.", "HSE06 often makes so wide a gap too narrow, by a few tenths of an eV or, in the widest, by over 2 eV, so levels may lie further from one edge or both than is given, and one just inside the true gap may be missed.", "The remaining notes are on the crystal's structure and ground state.", "The ground state's band edges weren't searched for again with spin–orbit coupling, so its gap with that may be too wide."], "on_the_method": {"known_error": "This sort of defect wasn't checked systematically, but donors' levels deeper than 0.1 eV were 0.3 eV from measured ones on average, and anion vacancies' 0.5 eV."}}, "run_times": {"this_property": ["Our DFT code, r²SCAN single point (20 atoms, 12 k-points): 16 s on 4 vCPUs (AMD EPYC).", "Our DFT code, r²SCAN single point (20 atoms, 75 k-points): 20 s on 16 vCPUs (AMD EPYC).", "Our DFT code, r²SCAN single point with band energies, 2 runs (20 atoms): 16 s (30 k-points, bands at 4 k-points) and 37 s (12 k-points, bands at 42 k-points) on 16 vCPUs.", "Our DFT code, r²SCAN single point with band energies (20 atoms, 12 k-points, bands at 5 k-points): 25 s on 4 vCPUs (AMD EPYC).", "Our DFT code, HSE06 single point with band energies (20 atoms, 12 k-points, bands at 1 k-point): 6.4 min on 32 vCPUs (Intel Xeon).", "Our DFT code, r²SCAN DFPT Γ-point phonons, permittivity and Born charges with their ground state (20 atoms, 24 k-points, further k-points of its own for the field's response): 4.4 min on 16 vCPUs (Intel Xeon).", "pydefect, finite-size charge corrections, 36 runs: 2 to 4 s each on 4 vCPUs, summing to 96 s.", "Its runs, timed or not, include those on the perfect crystal, and the semilocal search for the defect's structures."]}}